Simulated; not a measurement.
{"formula": "BaNi2In5", "space_group": "Immm", "property": "optical response and colour of a metal", "method": {"name": "r²SCAN", "program": "dft", "known_error": "In our tests on 21 metals, its reflectance near 633 nm missed the measured one by 4 percentage points in the median, but by 19 to 28 in copper, TiN and AuAl₂, and in an earlier test by 38 in VN."}, "notes": ["The spectrum is that of independent particles, without local fields or spin–orbit coupling. The free electrons' damping isn't calculated, but taken as 0.1 eV. The transitions between bands are smeared by 0.1 eV, and their lifetimes, which would smooth peaks and dips, are left out.", "A reflectance is a flat surface's at normal incidence, and the colour is that of its mirror reflection in daylight. They and ε are means over polarisations. The film is free-standing and has that mean ε, and the sunlight is AM1.5G. The sphere is far smaller than the wavelength, and a value for a range is a mean over photon energy. The dip is the lowest clear local minimum from 390 to 750 nm, and its place is only rough.", "The lowest plasmon is taken as the first energy at which ε₁ rises through zero with an ε₂ under 2, or under 5 if that zero is sharp. The strongest peak of energy loss can lie far higher. Over 8 eV ε₁ often grazes zero, so the plasmon can be many eV wide, and another zero could have counted. Its energy hasn't been tested against measurement."], "structure": {"cell": {"a": 4.414, "b": 7.619, "c": 10.897}, "sites": [["Ba", "2a", 0, 0, 0], ["Ni", "4j", 0.5, 0, 0.2715], ["In", "2d", 0.5, 0, 0.5], ["In", "8l", 0, 0.196, 0.3381]], "relaxed_in": "r²SCAN", "starting_structure": "a calculated one from the Alexandria database"}, "values": {"unscreened_plasma_energy_of_free_electrons_eV": 4.2, "least_unscreened_plasma_energy_over_polarisations_eV": 3.65, "polarisation_of_plasmon_and_onset": "along a", "lowest_plasmon_eV": 11.33, "interband_onset_eV": null, "reflectance_percent": {"450 nm": 55, "550 nm": 50, "633 nm": 54, "650 nm": 56}, "permittivity_at_633_nm": {"ε1": -3.8, "ε2": 15}, "dip_in_reflectance": {"wavelength_nm": 570, "reflectance_percent": 50}, "interband_ε2": {"0.5 eV": 45, "0.75 eV": 51, "1 eV": 47, "1.25 eV": 32, "1.5 eV": 26, "2 eV": 15, "3 eV": 15, "5 eV": 6.4}, "plasmonic_quality_−ε1/ε2_at_633_nm": 0.25, "colour_CIELAB": {"L*": 77, "a*": 3, "b*": -4, "C*": 5}, "sunlight_absorbed_by_an_opaque_piece_percent": 39, "daylight_through_a_10_nm_film_percent": 27, "width_of_hyperbolic_range_eV": 0.0, "absorption_of_a_small_sphere_in_water_um2_per_um3": {"400 to 700 nm": 16, "700 to 1350 nm": 4.9}, "mean_interband_ε2_from_800_to_2500_nm": 40}, "ground_state": {"method": "r²SCAN", "program": "dft", "energy_above_hull_meV_per_atom": 28, "magnetic_order": "none"}, "notes_on_the_results": {"notes": ["The free electrons' plasma energy is 4.20 eV (4.9 along a, 3.6 along b and 3.9 along c). The plasmon is given for light polarised along a, where the crystal conducts best. That polarisation's ε₁ first rises through zero at 2.06 eV, but with an ε₂ of 15 that is too damped to count as a plasmon. The lowest zero that is sharp, or has little loss, is the plasmon at 11.33 eV.", "Up to 8 eV, the mean ε₂ of the transitions between bands has a local peak of 52 at 0.8 eV. For light polarised along a, the ε₂ of the transitions between bands is already over 1 at 0.3 eV, the lowest energy that is looked at, so no onset is given. A clear window, in which it stays under 1 just above the plasmon, is looked for only where the plasmon lies under 5 eV.", "At 633 nm, by axis, ε is −2.2 + 14i along a, −2.0 + 12i along b and −7.4 + 19i along c. Depending on the polarisation, it reflects 52% along a, 49% along b and 62% along c, a contrast of 13 points.", "The absorption of a small sphere of it in water has no strong, clear peak between 0.5 and 5 eV, but rises to 83 μm² per μm³ by 5 eV. The sphere's plasmon needs ε₁ near −3.5 and a small ε₂.", "From 2.03 eV to 2.62 eV, ε₁ is negative for one polarisation and positive for another, and that is the widest of several such stretches. But to count as hyperbolic it has to be larger in size than ε₂ in both, and no such range is 0.05 eV wide. Within that stretch it comes nearest at 2.20 eV, where ε is 1.9 + 16i along a, 3.3 + 14i along b and −5.1 + 16i along c."]}, "run_times": {"this_property": ["r²SCAN single point with independent-particle optics (8 atoms, 320 k-points, 80-point k-mesh for the optics, 124 bands, k·p interpolation between the k-points): 78 s on 4 vCPUs (AMD EPYC)."]}}